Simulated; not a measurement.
{"formula": "LiIr3", "space_group": "Imm2", "property": "orbital make-up of the electronic states", "method": {"name": "r²SCAN, with Löwdin's projections of the states", "program": "our DFT code", "known_error": "In our tests on 61 crystals, our DFT code and VASP agreed within 0.05 eV on a centre and 1 point on a share nine times in ten, but another choice of orbitals often changes a share by 10 to 60% of itself, and typically moves a centre by 0.1 eV, or by 0.3 for an early metal's d and 0.7 for a metal's p."}, "notes": ["Our DFT code projects the states on free atoms' orbitals, made orthogonal by Löwdin's method, and our own script averages over energy, so counts and shares are approximate.", "A shell's centre is the mean energy of the middle 80% of its filled states, over all its element's atoms, and its marks are the means around their 10% and 90% points. Its count includes its share of the bonds, so a formally empty shell has one too.", "Energies are from the Fermi level, and states are counted down to −12 eV. A shell may have gaps between its marks, so its centre is a mean and needn't be a level. Weight in a distant band can pull a mark far out, and the centre too.", "Densities of states are of both spins, and are converged to about 5%, except beside narrow peaks and in dips. Those at the Fermi level are averaged over about 0.1 eV, so beside a steep edge they take in its tail.", "The rest of the states lies in shells that aren't named, such as most elements' outer s, or in no orbital, as between the atoms. Most metals' empty p shells aren't projected on, so their neighbours' counts and shares take in part of that weight.", "These states are calculated without spin–orbit coupling, which would split Ir 5d."], "structure": {"cell": {"a": 2.676, "b": 8.703, "c": 4.67}, "sites": [["Li", "2a", 0, 0, 0], ["Ir", "2b", 0, 0.5, 0.0165], ["Ir", "4d", 0, 0.2403, 0.3246]], "relaxed_in": "r²SCAN", "starting_structure": "a measured one from the Crystallography Open Database"}, "values": {"filled_shells": {"Ir 5d": {"electrons_per_atom": 7.9, "centre_eV": -3.34, "lower_mark_eV": -6.1, "upper_mark_eV": -0.8}}, "states_at_the_fermi_level_per_eV_per_atom": 0.66, "mean_states_per_eV_per_atom_in_ranges_from_the_fermi_level": {"−1.5 to 0 eV": 0.95, "−0.3 to 0 eV": 0.82, "0 to 0.3 eV": 0.57, "0 to 1.5 eV": 0.59}, "shares_at_the_fermi_level_percent": {"Ir 5d": 90, "the rest": 10}, "states_at_the_fermi_level_per_eV_per_atom_of_its_element": {"Ir 5d": 0.8}}, "ground_state": {"method": "r²SCAN", "program": "our DFT code", "energy_above_hull_meV_per_atom": 0, "magnetic_order": "none"}, "notes_on_the_results": {"notes": ["Within 1.5 eV of the Fermi level the density of states, per eV and atom and averaged over about 0.1 eV, is highest (1.22) at the lower end of that range. Within 1.5 eV of the Fermi level it is lowest (0.40) at +0.65 eV."]}, "run_times": {"this_property": ["Our DFT code, r²SCAN single point with density of states (4 atoms, 14×14×14 k-mesh, 26×26×26 k-mesh for the density of states): 31 s on 16 vCPUs (AMD EPYC)."]}}